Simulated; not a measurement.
{"material": "amorphous B₀.₇Ge₀.₃O₁.₆₅ on GaN", "family": "amorphous insulators on GaN and silicon carbide", "design": {"channel": "GaN", "host": "B", "guest": "Ge", "share": 0.3, "nitrogen": 0}, "what": "one periodic stack of amorphous B₀.₇Ge₀.₃O₁.₆₅ and GaN(0001), with two interfaces", "formula": "Ga120B34Ge15H18N120O90", "method": "Quenched from the melt with the learned potential PET-MAD, and partly relaxed in r²SCAN with the channel's inner planes held. The barriers use this stack's line-up, HSE06 edges for the channel, and dielectric-dependent PBE0 edges for the vibrating glass. The channel is two mirrored halves, whose backs are capped with hydrogen and face each other across a gap.", "check_against_measurements": {"summary": "Barriers for holes were compared with 18 photoemission values from three groups, mostly of simple oxides on GaN. A change of insulator within one group's values was 0.63 eV off, against 1.03 eV for predicting no change, but among the metal oxides alone it was hardly better than predicting no change. Barriers for electrons failed the same check (1.6 eV off, no better than no change), and oxynitrides, the interface's own dipole and the other properties are unchecked.", "properties": {"barrier for holes": {"bar": "missed, with an error in a change of 0.63 eV, where 0.5 was allowed and predicting no change gives 1.03", "least_change_taken_as_resolved": "0.65 eV"}}, "failed": {"barrier for electrons": "an error in a change of 1.63 eV, against a bar of 0.50 and 1.60 for predicting no change"}}, "known_limit": "Against 12 measured cases on GaN and SiC, ten of this method's conduction edges were within about 0.8 eV, as often high as low. MgO's was about 3 eV too low, and that of an oxide of Al and Ti 1.5 eV too high. So a change in the barrier for electrons between insulators was no better than predicting none.", "caveats": ["By our own rule, a cell is partly crystallised if its cations' strongest Bragg peak is over half a perfect crystal's. Glassy ones have 0.15 to 0.4 of it, and some lie between.", "The hybrid's gaps of these glasses can miss those of real films by about 2 eV either way. Silica's is 9.9 eV against a measured 8.9 (Afanas'ev and Stesmans, 2000), and MgO's barriers on GaN are 2.3 eV for holes and 0.1 for electrons, against a measured 1.2 and 2.8 (Supardan and colleagues, 2019)."], "quench_ps": 14.1, "partly_crystallised": false, "strongest_bragg_peak_of_the_cations": 0.194, "barriers_ev": {"electrons": 3.017, "holes": 2.713}, "r2scan_gap_at_one_k_point_ev": 1.163, "largest_force_left_ev_angstrom": 1.117, "structure_from_learned_potential": {"lattice_angstrom": [[9.567, 5.524, 0.0], [-9.567, 5.524, 0.0], [0.0, 0.0, 48.729]], "sites_fractional": [["Ga", 0.0, 0.5018, 0.5736], ["Ga", 0.1618, 0.8305, 0.5766], ["Ga", 0.0043, 0.0042, 0.5763], ["Ga", 0.1712, 0.336, 0.5749], ["Ga", 0.3335, 0.6675, 0.576], ["Ga", 0.3313, 0.1659, 0.5733], ["Ga", 0.5014, 0.5041, 0.5739], ["Ga", 0.6673, 0.8353, 0.5762], ["Ga", 0.5007, 0.0024, 0.5734], ["Ga", 0.6634, 0.3305, 0.5746], ["Ga", 0.8296, 0.6676, 0.5745], ["Ga", 0.8402, 0.1785, 0.5777], ["N", 0.1671, 0.6679, 0.5621], ["N", 0.3286, 0.9975, 0.5628], ["N", 0.1684, 0.1685, 0.5606], ["N", 0.3347, 0.5025, 0.5619], ["N", 0.5, 0.8349, 0.5627], ["N", 0.4992, 0.3326, 0.5619], ["N", 0.6667, 0.6699, 0.5614], ["N", 0.8362, 0.0073, 0.5648], ["N", 0.6713, 0.1695, 0.5621], ["N", 0.8292, 0.4969, 0.5621], ["N", 0.9983, 0.8354, 0.5625], ["N", 0.0057, 0.338, 0.5622], ["Ga", 0.1673, 0.6672, 0.5225], ["Ga", 0.3318, 0.999, 0.5224], ["Ga", 0.1665, 0.1668, 0.5217], ["Ga", 0.333, 0.5002, 0.5223], ["Ga", 0.4999, 0.8327, 0.5226], ["Ga", 0.5, 0.3333, 0.522], ["Ga", 0.667, 0.6674, 0.5221], ["Ga", 0.8341, 0.0014, 0.5236], ["Ga", 0.6683, 0.1675, 0.5223], ["Ga", 0.8326, 0.4995, 0.5222], ["Ga", 0.0003, 0.8342, 0.5227], ["Ga", 0.0007, 0.3334, 0.5224], ["N", 0.0, 0.5, 0.5094], ["N", 0.1667, 0.8333, 0.5094], ["N", 0.0, 0.0, 0.5094], ["N", 0.1667, 0.3333, 0.5094], ["N", 0.3333, 0.6667, 0.5094], ["N", 0.3333, 0.1667, 0.5094], ["N", 0.5, 0.5, 0.5094], ["N", 0.6667, 0.8333, 0.5094], ["N", 0.5, 0.0, 0.5094], ["N", 0.6667, 0.3333, 0.5094], ["N", 0.8333, 0.6667, 0.5094], ["N", 0.8333, 0.1667, 0.5094], ["Ga", 0.0, 0.5, 0.4692], ["Ga", 0.1667, 0.8333, 0.4692], ["Ga", 0.0, 0.0, 0.4692], ["Ga", 0.1667, 0.3333, 0.4692], ["Ga", 0.3333, 0.6667, 0.4692], ["Ga", 0.3333, 0.1667, 0.4692], ["Ga", 0.5, 0.5, 0.4692], ["Ga", 0.6667, 0.8333, 0.4692], ["Ga", 0.5, 0.0, 0.4692], ["Ga", 0.6667, 0.3333, 0.4692], ["Ga", 0.8333, 0.6667, 0.4692], ["Ga", 0.8333, 0.1667, 0.4692], ["N", 0.1667, 0.6667, 0.4561], ["N", 0.3333, 1.0, 0.4561], ["N", 0.1667, 0.1667, 0.4561], ["N", 0.3333, 0.5, 0.4561], ["N", 0.5, 0.8333, 0.4561], ["N", 0.5, 0.3333, 0.4561], ["N", 0.6667, 0.6667, 0.4561], ["N", 0.8333, 1.0, 0.4561], ["N", 0.6667, 0.1667, 0.4561], ["N", 0.8333, 0.5, 0.4561], ["N", 0.0, 0.8333, 0.4561], ["N", 1.0, 0.3333, 0.4561], ["Ga", 0.1667, 0.6667, 0.4159], ["Ga", 0.3333, 1.0, 0.4159], ["Ga", 0.1667, 0.1667, 0.4159], ["Ga", 0.3333, 0.5, 0.4159], ["Ga", 0.5, 0.8333, 0.4159], ["Ga", 0.5, 0.3333, 0.4159], ["Ga", 0.6667, 0.6667, 0.4159], ["Ga", 0.8333, 1.0, 0.4159], ["Ga", 0.6667, 0.1667, 0.4159], ["Ga", 0.8333, 0.5, 0.4159], ["Ga", 0.0, 0.8333, 0.4159], ["Ga", 1.0, 0.3333, 0.4159], ["N", 0.0, 0.5, 0.4028], ["N", 0.1667, 0.8333, 0.4028], ["N", 0.0, 0.0, 0.4028], ["N", 0.1667, 0.3333, 0.4028], ["N", 0.3333, 0.6667, 0.4028], ["N", 0.3333, 0.1667, 0.4028], ["N", 0.5, 0.5, 0.4028], ["N", 0.6667, 0.8333, 0.4028], ["N", 0.5, 0.0, 0.4028], ["N", 0.6667, 0.3333, 0.4028], ["N", 0.8333, 0.6667, 0.4028], ["N", 0.8333, 0.1667, 0.4028], ["Ga", 0.0, 0.5, 0.3626], ["Ga", 0.1667, 0.8333, 0.3626], ["Ga", 0.0, 0.0, 0.3626], ["Ga", 0.1667, 0.3333, 0.3626], ["Ga", 0.3333, 0.6667, 0.3626], ["Ga", 0.3333, 0.1667, 0.3626], ["Ga", 0.5, 0.5, 0.3626], ["Ga", 0.6667, 0.8333, 0.3626], ["Ga", 0.5, 0.0, 0.3626], ["Ga", 0.6667, 0.3333, 0.3626], ["Ga", 0.8333, 0.6667, 0.3626], ["Ga", 0.8333, 0.1667, 0.3626], ["N", 0.1667, 0.6667, 0.3495], ["N", 0.3333, 1.0, 0.3495], ["N", 0.1667, 0.1667, 0.3495], ["N", 0.3333, 0.5, 0.3495], ["N", 0.5, 0.8333, 0.3495], ["N", 0.5, 0.3333, 0.3495], ["N", 0.6667, 0.6667, 0.3495], ["N", 0.8333, 1.0, 0.3495], ["N", 0.6667, 0.1667, 0.3495], ["N", 0.8333, 0.5, 0.3495], ["N", 0.0, 0.8333, 0.3495], ["N", 1.0, 0.3333, 0.3495], ["H", 0.3333, 1.0, 0.3285], ["H", 0.1667, 0.1667, 0.3285], ["H", 0.3333, 0.5, 0.3285], ["H", 0.5, 0.8333, 0.3285], ["H", 0.6667, 0.6667, 0.3285], ["H", 0.6667, 0.1667, 0.3285], ["H", 0.8333, 0.5, 0.3285], ["H", 0.0, 0.8333, 0.3285], ["H", 1.0, 0.3333, 0.3285], ["Ga", 0.0025, 0.5021, 0.9977], ["Ga", 0.1663, 0.8253, 0.999], ["Ga", 0.9952, 0.9892, 0.9988], ["Ga", 0.1669, 0.3281, 0.9995], ["Ga", 0.3316, 0.6575, 0.9994], ["Ga", 0.3323, 0.1615, 0.9981], ["Ga", 0.5034, 0.4974, 0.9994], ["Ga", 0.6684, 0.8341, 0.9978], ["Ga", 0.4982, 0.9989, 0.9986], ["Ga", 0.6744, 0.3278, 0.9991], ["Ga", 0.8368, 0.6654, 0.001], ["Ga", 0.839, 0.1632, 0.9989], ["N", 0.1697, 0.662, 0.0138], ["N", 0.3295, 0.9963, 0.0129], ["N", 0.162, 0.1599, 0.0123], ["N", 0.3339, 0.4917, 0.0144], ["N", 0.4969, 0.8295, 0.0116], ["N", 0.5041, 0.3285, 0.0116], ["N", 0.6664, 0.6662, 0.0127], ["N", 0.8335, 0.9943, 0.014], ["N", 0.6705, 0.1595, 0.0135], ["N", 0.835, 0.4974, 0.0133], ["N", 0.0045, 0.8296, 0.0143], ["N", 0.0034, 0.3353, 0.0118], ["Ga", 0.1671, 0.6661, 0.0528], ["Ga", 0.3323, 0.9992, 0.0524], ["Ga", 0.1655, 0.1654, 0.0523], ["Ga", 0.3332, 0.499, 0.0532], ["Ga", 0.4996, 0.8329, 0.0519], ["Ga", 0.5006, 0.3325, 0.052], ["Ga", 0.6665, 0.6673, 0.0525], ["Ga", 0.8334, 0.999, 0.0528], ["Ga", 0.6673, 0.1652, 0.0527], ["Ga", 0.834, 0.4996, 0.0527], ["Ga", 0.0014, 0.8335, 0.0531], ["Ga", 0.0007, 0.3342, 0.0521], ["N", 0.0, 0.5, 0.0664], ["N", 0.1667, 0.8333, 0.0664], ["N", 0.0, 0.0, 0.0664], ["N", 0.1667, 0.3333, 0.0664], ["N", 0.3333, 0.6667, 0.0664], ["N", 0.3333, 0.1667, 0.0664], ["N", 0.5, 0.5, 0.0664], ["N", 0.6667, 0.8333, 0.0664], ["N", 0.5, 0.0, 0.0664], ["N", 0.6667, 0.3333, 0.0664], ["N", 0.8333, 0.6667, 0.0664], ["N", 0.8333, 0.1667, 0.0664], ["Ga", 0.0, 0.5, 0.1066], ["Ga", 0.1667, 0.8333, 0.1066], ["Ga", 0.0, 0.0, 0.1066], ["Ga", 0.1667, 0.3333, 0.1066], ["Ga", 0.3333, 0.6667, 0.1066], ["Ga", 0.3333, 0.1667, 0.1066], ["Ga", 0.5, 0.5, 0.1066], ["Ga", 0.6667, 0.8333, 0.1066], ["Ga", 0.5, 0.0, 0.1066], ["Ga", 0.6667, 0.3333, 0.1066], ["Ga", 0.8333, 0.6667, 0.1066], ["Ga", 0.8333, 0.1667, 0.1066], ["N", 0.1667, 0.6667, 0.1197], ["N", 0.3333, 1.0, 0.1197], ["N", 0.1667, 0.1667, 0.1197], ["N", 0.3333, 0.5, 0.1197], ["N", 0.5, 0.8333, 0.1197], ["N", 0.5, 0.3333, 0.1197], ["N", 0.6667, 0.6667, 0.1197], ["N", 0.8333, 1.0, 0.1197], ["N", 0.6667, 0.1667, 0.1197], ["N", 0.8333, 0.5, 0.1197], ["N", 0.0, 0.8333, 0.1197], ["N", 1.0, 0.3333, 0.1197], ["Ga", 0.1667, 0.6667, 0.1599], ["Ga", 0.3333, 1.0, 0.1599], ["Ga", 0.1667, 0.1667, 0.1599], ["Ga", 0.3333, 0.5, 0.1599], ["Ga", 0.5, 0.8333, 0.1599], ["Ga", 0.5, 0.3333, 0.1599], ["Ga", 0.6667, 0.6667, 0.1599], ["Ga", 0.8333, 1.0, 0.1599], ["Ga", 0.6667, 0.1667, 0.1599], ["Ga", 0.8333, 0.5, 0.1599], ["Ga", 0.0, 0.8333, 0.1599], ["Ga", 1.0, 0.3333, 0.1599], ["N", 0.0, 0.5, 0.173], ["N", 0.1667, 0.8333, 0.173], ["N", 0.0, 0.0, 0.173], ["N", 0.1667, 0.3333, 0.173], ["N", 0.3333, 0.6667, 0.173], ["N", 0.3333, 0.1667, 0.173], ["N", 0.5, 0.5, 0.173], ["N", 0.6667, 0.8333, 0.173], ["N", 0.5, 0.0, 0.173], ["N", 0.6667, 0.3333, 0.173], ["N", 0.8333, 0.6667, 0.173], ["N", 0.8333, 0.1667, 0.173], ["Ga", 0.0, 0.5, 0.2132], ["Ga", 0.1667, 0.8333, 0.2132], ["Ga", 0.0, 0.0, 0.2132], ["Ga", 0.1667, 0.3333, 0.2132], ["Ga", 0.3333, 0.6667, 0.2132], ["Ga", 0.3333, 0.1667, 0.2132], ["Ga", 0.5, 0.5, 0.2132], ["Ga", 0.6667, 0.8333, 0.2132], ["Ga", 0.5, 0.0, 0.2132], ["Ga", 0.6667, 0.3333, 0.2132], ["Ga", 0.8333, 0.6667, 0.2132], ["Ga", 0.8333, 0.1667, 0.2132], ["N", 0.1667, 0.6667, 0.2263], ["N", 0.3333, 1.0, 0.2263], ["N", 0.1667, 0.1667, 0.2263], ["N", 0.3333, 0.5, 0.2263], ["N", 0.5, 0.8333, 0.2263], ["N", 0.5, 0.3333, 0.2263], ["N", 0.6667, 0.6667, 0.2263], ["N", 0.8333, 1.0, 0.2263], ["N", 0.6667, 0.1667, 0.2263], ["N", 0.8333, 0.5, 0.2263], ["N", 0.0, 0.8333, 0.2263], ["N", 1.0, 0.3333, 0.2263], ["H", 0.3333, 1.0, 0.2473], ["H", 0.1667, 0.1667, 0.2473], ["H", 0.3333, 0.5, 0.2473], ["H", 0.5, 0.8333, 0.2473], ["H", 0.6667, 0.6667, 0.2473], ["H", 0.6667, 0.1667, 0.2473], ["H", 0.8333, 0.5, 0.2473], ["H", 0.0, 0.8333, 0.2473], ["H", 1.0, 0.3333, 0.2473], ["O", 0.5815, 0.2632, 0.9174], ["O", 0.5846, 0.2439, 0.7423], ["O", 0.2083, 0.2682, 0.7192], ["O", 0.9576, 0.1407, 0.7879], ["B", 0.2236, 0.1596, 0.8965], ["O", 0.4897, 0.6986, 0.6469], ["B", 0.9484, 0.3692, 0.6262], ["O", 0.8934, 0.7942, 0.9233], ["O", 0.2695, 0.1229, 0.8369], ["O", 0.5988, 0.136, 0.6517], ["O", 0.3828, 0.7127, 0.8202], ["O", 0.9868, 0.9064, 0.7669], ["B", 0.1148, 0.7543, 0.8246], ["B", 0.5864, 0.4977, 0.7866], ["O", 0.7182, 0.8774, 0.7775], ["Ge", 0.4795, 0.3456, 0.6272], ["O", 0.6634, 0.8087, 0.6124], ["B", 0.6006, 0.379, 0.8494], ["O", 0.3007, 0.1714, 0.9618], ["O", 0.1387, 0.7933, 0.6135], ["O", 0.8461, 0.6815, 0.9645], ["O", 0.4726, 0.5045, 0.9625], ["O", 0.1692, 0.7912, 0.9626], ["O", 0.1238, 0.5399, 0.7807], ["B", 0.3447, 0.4917, 0.9602], ["O", 0.0216, 0.6215, 0.8153], ["O", 0.8436, 0.9777, 0.9125], ["B", 0.1811, 0.6235, 0.9018], ["O", 0.3141, 0.6411, 0.6123], ["O", 0.8612, 0.2493, 0.6131], ["B", 0.4009, 0.6152, 0.7267], ["Ge", 0.7834, 0.0188, 0.9425], ["O", 0.5402, 0.5924, 0.786], ["O", 0.1893, 0.3902, 0.7581], ["Ge", 0.5981, 0.2081, 0.7082], ["B", 0.7335, 0.269, 0.8686], ["O", 0.3963, 0.4902, 0.7316], ["O", 0.4238, 0.9011, 0.6636], ["O", 0.2609, 0.5119, 0.6532], ["O", 0.8162, 0.8032, 0.8803], ["O", 0.0045, 0.2723, 0.7052], ["O", 0.0664, 0.8172, 0.8421], ["O", 0.7266, 0.6791, 0.7408], ["O", 0.6241, 0.2731, 0.8552], ["O", 0.3245, 0.2545, 0.8791], ["B", 0.5557, 0.9912, 0.6547], ["Ge", 0.9817, 0.6625, 0.6259], ["O", 0.9434, 0.649, 0.6606], ["O", 0.4697, 0.3466, 0.8409], ["B", 0.01, 0.8519, 0.7433], ["O", 0.6004, 0.2857, 0.6144], ["O", 0.4786, 0.0491, 0.9642], ["O", 0.2033, 0.6668, 0.8733], ["O", 0.5385, 0.392, 0.7679], ["B", 0.3525, 0.2384, 0.8525], ["O", 0.7031, 0.5182, 0.8512], ["B", 0.2633, 0.3807, 0.7367], ["O", 0.5082, 0.4929, 0.6111], ["O", 0.6427, 0.9459, 0.6466], ["O", 0.2257, 0.523, 0.8996], ["O", 0.762, 0.4824, 0.746], ["B", 0.8455, 0.6799, 0.6709], ["Ge", 0.653, 0.0365, 0.8356], ["O", 0.2925, 0.6041, 0.7119], ["O", 0.9772, 0.0064, 0.8403], ["Ge", 0.8127, 0.8639, 0.848], ["B", 0.6316, 0.4379, 0.6752], ["B", 0.0902, 0.2143, 0.7035], ["B", 0.3694, 0.8292, 0.8241], ["B", 0.8117, 0.622, 0.7435], ["O", 0.4711, 0.9533, 0.834], ["O", 0.9709, 0.9371, 0.9628], ["O", 0.8181, 0.3664, 0.8866], ["B", 0.3121, 0.5721, 0.8244], ["O", 0.5029, 0.3581, 0.662], ["O", 0.9278, 0.3834, 0.8075], ["O", 0.0256, 0.5375, 0.9613], ["O", 0.7032, 0.1317, 0.705], ["O", 0.1708, 0.2949, 0.6115], ["B", 0.1994, 0.4709, 0.7804], ["O", 0.6696, 0.8687, 0.9614], ["O", 0.6991, 0.1176, 0.8031], ["O", 0.011, 0.3864, 0.6507], ["O", 0.6885, 0.0874, 0.9263], ["O", 0.25, 0.7932, 0.7068], ["O", 0.869, 0.0304, 0.7331], ["B", 0.135, 0.4935, 0.6613], ["B", 0.1758, 0.1767, 0.6146], ["B", 0.1108, 0.6645, 0.95], ["O", 0.6799, 0.896, 0.84], ["O", 0.2266, 0.346, 0.9602], ["O", 0.747, 0.1554, 0.8615], ["B", 0.5981, 0.8152, 0.6351], ["O", 0.9779, 0.4994, 0.6128], ["O", 0.7067, 0.5794, 0.6717], ["Ge", 0.619, 0.7193, 0.7607], ["O", 0.2076, 0.2073, 0.9211], ["O", 0.2736, 0.4775, 0.8032], ["O", 0.8852, 0.8119, 0.6801], ["O", 0.7267, 0.3143, 0.9643], ["B", 0.358, 0.6186, 0.6368], ["O", 0.2798, 0.5161, 0.8503], ["O", 0.3195, 0.1932, 0.6146], ["O", 0.6785, 0.3722, 0.6918], ["O", 0.1307, 0.5858, 0.6795], ["O", 0.1358, 0.0242, 0.8877], ["O", 0.6886, 0.5115, 0.8038], ["O", 0.1365, 0.6708, 0.9215], ["Ge", 0.7448, 0.4338, 0.9133], ["Ge", 0.6107, 0.1706, 0.9432], ["Ge", 0.8904, 0.9917, 0.7674], ["O", 0.8456, 0.2637, 0.754], ["B", 0.8545, 0.8636, 0.9061], ["O", 0.0725, 0.0434, 0.6118], ["B", 0.2423, 0.5644, 0.8723], ["O", 0.7847, 0.7308, 0.8249], ["O", 0.4235, 0.0982, 0.7003], ["O", 0.1848, 0.9506, 0.6686], ["B", 0.2479, 0.2363, 0.9476], ["Ge", 0.8601, 0.2285, 0.7886], ["O", 0.5093, 0.0362, 0.6097], ["O", 0.5051, 0.7359, 0.7378], ["Ge", 0.8524, 0.1763, 0.7246], ["O", 0.8333, 0.6491, 0.6112], ["B", 0.5728, 0.1512, 0.6251], ["B", 0.2266, 0.6643, 0.6992], ["Ge", 0.1178, 0.9887, 0.8521], ["B", 0.6296, 0.3738, 0.7522], ["Ge", 0.3188, 0.9374, 0.685], ["B", 0.0271, 0.5185, 0.8008], ["O", 0.0899, 0.94, 0.723], ["O", 0.8997, 0.1525, 0.9646], ["O", 0.0583, 0.1099, 0.6846], ["O", 0.3114, 0.5926, 0.9638], ["B", 0.7293, 0.5924, 0.8275], ["O", 0.2492, 0.8242, 0.8157], ["B", 0.9057, 0.8062, 0.9514], ["Ge", 0.0526, 0.9504, 0.6885], ["O", 0.9529, 0.7096, 0.7408]]}, "structure_after_r2scan": {"lattice_angstrom": [[9.567, 5.524, 0.0], [-9.567, 5.524, 0.0], [0.0, 0.0, 48.729]], "sites_fractional": [["Ga", 0.001, 0.5047, 0.5744], ["Ga", 0.1639, 0.8334, 0.5768], ["Ga", 0.006, 0.0065, 0.5766], ["Ga", 0.1722, 0.3382, 0.575], ["Ga", 0.3342, 0.6696, 0.5762], ["Ga", 0.3331, 0.1689, 0.5737], ["Ga", 0.5027, 0.5068, 0.5739], ["Ga", 0.6683, 0.8387, 0.577], ["Ga", 0.5029, 0.0053, 0.5743], ["Ga", 0.6651, 0.3333, 0.5747], ["Ga", 0.8313, 0.6704, 0.5748], ["Ga", 0.8415, 0.1814, 0.5782], ["N", 0.1676, 0.6699, 0.5624], ["N", 0.3312, 0.0007, 0.5633], ["N", 0.1704, 0.1711, 0.5608], ["N", 0.3358, 0.5046, 0.562], ["N", 0.5011, 0.8375, 0.563], ["N", 0.5008, 0.3352, 0.5621], ["N", 0.6684, 0.6737, 0.562], ["N", 0.8382, 0.0101, 0.565], ["N", 0.673, 0.1723, 0.5624], ["N", 0.8309, 0.5, 0.5624], ["N", 0.0002, 0.838, 0.5627], ["N", 0.0068, 0.3411, 0.5626], ["Ga", 0.1672, 0.6673, 0.5226], ["Ga", 0.3322, 0.9994, 0.5226], ["Ga", 0.1667, 0.167, 0.5218], ["Ga", 0.3331, 0.5004, 0.5224], ["Ga", 0.5002, 0.8332, 0.5229], ["Ga", 0.5001, 0.3336, 0.522], ["Ga", 0.6673, 0.6682, 0.5223], ["Ga", 0.8343, 0.0019, 0.5238], ["Ga", 0.6685, 0.1677, 0.5225], ["Ga", 0.8329, 0.4999, 0.5223], ["Ga", 0.0004, 0.8345, 0.5228], ["Ga", 0.0008, 0.3339, 0.5226], ["N", 0.0, 0.5, 0.5094], ["N", 0.1667, 0.8333, 0.5094], ["N", 0.0, 0.0, 0.5094], ["N", 0.1667, 0.3333, 0.5094], ["N", 0.3333, 0.6667, 0.5094], ["N", 0.3333, 0.1667, 0.5094], ["N", 0.5, 0.5, 0.5094], ["N", 0.6667, 0.8333, 0.5094], ["N", 0.5, 0.0, 0.5094], ["N", 0.6667, 0.3333, 0.5094], ["N", 0.8333, 0.6667, 0.5094], ["N", 0.8333, 0.1667, 0.5094], ["Ga", 0.0, 0.5, 0.4692], ["Ga", 0.1667, 0.8333, 0.4692], ["Ga", 0.0, 0.0, 0.4692], ["Ga", 0.1667, 0.3333, 0.4692], ["Ga", 0.3333, 0.6667, 0.4692], ["Ga", 0.3333, 0.1667, 0.4692], ["Ga", 0.5, 0.5, 0.4692], ["Ga", 0.6667, 0.8333, 0.4692], ["Ga", 0.5, 0.0, 0.4692], ["Ga", 0.6667, 0.3333, 0.4692], ["Ga", 0.8333, 0.6667, 0.4692], ["Ga", 0.8333, 0.1667, 0.4692], ["N", 0.1667, 0.6667, 0.4561], ["N", 0.3333, 1.0, 0.4561], ["N", 0.1667, 0.1667, 0.4561], ["N", 0.3333, 0.5, 0.4561], ["N", 0.5, 0.8333, 0.4561], ["N", 0.5, 0.3333, 0.4561], ["N", 0.6667, 0.6667, 0.4561], ["N", 0.8333, 1.0, 0.4561], ["N", 0.6667, 0.1667, 0.4561], ["N", 0.8333, 0.5, 0.4561], ["N", 0.0, 0.8333, 0.4561], ["N", 1.0, 0.3333, 0.4561], ["Ga", 0.1667, 0.6667, 0.4159], ["Ga", 0.3333, 1.0, 0.4159], ["Ga", 0.1667, 0.1667, 0.4159], ["Ga", 0.3333, 0.5, 0.4159], ["Ga", 0.5, 0.8333, 0.4159], ["Ga", 0.5, 0.3333, 0.4159], ["Ga", 0.6667, 0.6667, 0.4159], ["Ga", 0.8333, 1.0, 0.4159], ["Ga", 0.6667, 0.1667, 0.4159], ["Ga", 0.8333, 0.5, 0.4159], ["Ga", 0.0, 0.8333, 0.4159], ["Ga", 1.0, 0.3333, 0.4159], ["N", 0.0, 0.5, 0.4028], ["N", 0.1667, 0.8333, 0.4028], ["N", 0.0, 0.0, 0.4028], ["N", 0.1667, 0.3333, 0.4028], ["N", 0.3333, 0.6667, 0.4028], ["N", 0.3333, 0.1667, 0.4028], ["N", 0.5, 0.5, 0.4028], ["N", 0.6667, 0.8333, 0.4028], ["N", 0.5, 0.0, 0.4028], ["N", 0.6667, 0.3333, 0.4028], ["N", 0.8333, 0.6667, 0.4028], ["N", 0.8333, 0.1667, 0.4028], ["Ga", 0.0, 0.5, 0.3626], ["Ga", 0.1667, 0.8333, 0.3626], ["Ga", 0.0, 0.0, 0.3626], ["Ga", 0.1667, 0.3333, 0.3626], ["Ga", 0.3333, 0.6667, 0.3626], ["Ga", 0.3333, 0.1667, 0.3626], ["Ga", 0.5, 0.5, 0.3626], ["Ga", 0.6667, 0.8333, 0.3626], ["Ga", 0.5, 0.0, 0.3626], ["Ga", 0.6667, 0.3333, 0.3626], ["Ga", 0.8333, 0.6667, 0.3626], ["Ga", 0.8333, 0.1667, 0.3626], ["N", 0.1667, 0.6667, 0.3495], ["N", 0.3333, 1.0, 0.3495], ["N", 0.1667, 0.1667, 0.3495], ["N", 0.3333, 0.5, 0.3495], ["N", 0.5, 0.8333, 0.3495], ["N", 0.5, 0.3333, 0.3495], ["N", 0.6667, 0.6667, 0.3495], ["N", 0.8333, 1.0, 0.3495], ["N", 0.6667, 0.1667, 0.3495], ["N", 0.8333, 0.5, 0.3495], ["N", 0.0, 0.8333, 0.3495], ["N", 1.0, 0.3333, 0.3495], ["H", 0.3333, 1.0, 0.3285], ["H", 0.1667, 0.1667, 0.3285], ["H", 0.3333, 0.5, 0.3285], ["H", 0.5, 0.8333, 0.3285], ["H", 0.6667, 0.6667, 0.3285], ["H", 0.6667, 0.1667, 0.3285], ["H", 0.8333, 0.5, 0.3285], ["H", 0.0, 0.8333, 0.3285], ["H", 1.0, 0.3333, 0.3285], ["Ga", 0.0007, 0.5003, 0.9984], ["Ga", 0.1638, 0.823, 0.0004], ["Ga", 0.9851, 0.978, 0.9993], ["Ga", 0.1652, 0.326, 0.0008], ["Ga", 0.3284, 0.6566, 0.0008], ["Ga", 0.3257, 0.1573, 0.9984], ["Ga", 0.4981, 0.4972, 0.9997], ["Ga", 0.6618, 0.8338, 0.9982], ["Ga", 0.4924, 0.9961, 0.0012], ["Ga", 0.6689, 0.3266, 0.0022], ["Ga", 0.8299, 0.6581, 0.0], ["Ga", 0.8368, 0.1604, 0.9998], ["N", 0.1654, 0.6589, 0.0141], ["N", 0.3242, 0.9942, 0.0138], ["N", 0.1543, 0.153, 0.012], ["N", 0.3312, 0.4905, 0.015], ["N", 0.4931, 0.8283, 0.0127], ["N", 0.4989, 0.3274, 0.0113], ["N", 0.6653, 0.6657, 0.0116], ["N", 0.8295, 0.9921, 0.0137], ["N", 0.6679, 0.1595, 0.0132], ["N", 0.8319, 0.4951, 0.0133], ["N", 0.9963, 0.8208, 0.0136], ["N", 0.0003, 0.3329, 0.0117], ["Ga", 0.1667, 0.6658, 0.0534], ["Ga", 0.3315, 0.9992, 0.0534], ["Ga", 0.1645, 0.1643, 0.0526], ["Ga", 0.333, 0.4991, 0.0539], ["Ga", 0.4991, 0.8325, 0.053], ["Ga", 0.4991, 0.3325, 0.0527], ["Ga", 0.6666, 0.6674, 0.0526], ["Ga", 0.833, 0.9988, 0.0532], ["Ga", 0.6671, 0.1652, 0.0535], ["Ga", 0.8343, 0.5004, 0.0534], ["Ga", 0.0, 0.8321, 0.0533], ["Ga", 0.0004, 0.3341, 0.0526], ["N", 0.0, 0.5, 0.0664], ["N", 0.1667, 0.8333, 0.0664], ["N", 0.0, 0.0, 0.0664], ["N", 0.1667, 0.3333, 0.0664], ["N", 0.3333, 0.6667, 0.0664], ["N", 0.3333, 0.1667, 0.0664], ["N", 0.5, 0.5, 0.0664], ["N", 0.6667, 0.8333, 0.0664], ["N", 0.5, 0.0, 0.0664], ["N", 0.6667, 0.3333, 0.0664], ["N", 0.8333, 0.6667, 0.0664], ["N", 0.8333, 0.1667, 0.0664], ["Ga", 0.0, 0.5, 0.1066], ["Ga", 0.1667, 0.8333, 0.1066], ["Ga", 0.0, 0.0, 0.1066], ["Ga", 0.1667, 0.3333, 0.1066], ["Ga", 0.3333, 0.6667, 0.1066], ["Ga", 0.3333, 0.1667, 0.1066], ["Ga", 0.5, 0.5, 0.1066], ["Ga", 0.6667, 0.8333, 0.1066], ["Ga", 0.5, 0.0, 0.1066], ["Ga", 0.6667, 0.3333, 0.1066], ["Ga", 0.8333, 0.6667, 0.1066], ["Ga", 0.8333, 0.1667, 0.1066], ["N", 0.1667, 0.6667, 0.1197], ["N", 0.3333, 1.0, 0.1197], ["N", 0.1667, 0.1667, 0.1197], ["N", 0.3333, 0.5, 0.1197], ["N", 0.5, 0.8333, 0.1197], ["N", 0.5, 0.3333, 0.1197], ["N", 0.6667, 0.6667, 0.1197], ["N", 0.8333, 1.0, 0.1197], ["N", 0.6667, 0.1667, 0.1197], ["N", 0.8333, 0.5, 0.1197], ["N", 0.0, 0.8333, 0.1197], ["N", 1.0, 0.3333, 0.1197], ["Ga", 0.1667, 0.6667, 0.1599], ["Ga", 0.3333, 1.0, 0.1599], ["Ga", 0.1667, 0.1667, 0.1599], ["Ga", 0.3333, 0.5, 0.1599], ["Ga", 0.5, 0.8333, 0.1599], ["Ga", 0.5, 0.3333, 0.1599], ["Ga", 0.6667, 0.6667, 0.1599], ["Ga", 0.8333, 1.0, 0.1599], ["Ga", 0.6667, 0.1667, 0.1599], ["Ga", 0.8333, 0.5, 0.1599], ["Ga", 0.0, 0.8333, 0.1599], ["Ga", 1.0, 0.3333, 0.1599], ["N", 0.0, 0.5, 0.173], ["N", 0.1667, 0.8333, 0.173], ["N", 0.0, 0.0, 0.173], ["N", 0.1667, 0.3333, 0.173], ["N", 0.3333, 0.6667, 0.173], ["N", 0.3333, 0.1667, 0.173], ["N", 0.5, 0.5, 0.173], ["N", 0.6667, 0.8333, 0.173], ["N", 0.5, 0.0, 0.173], ["N", 0.6667, 0.3333, 0.173], ["N", 0.8333, 0.6667, 0.173], ["N", 0.8333, 0.1667, 0.173], ["Ga", 0.0, 0.5, 0.2132], ["Ga", 0.1667, 0.8333, 0.2132], ["Ga", 0.0, 0.0, 0.2132], ["Ga", 0.1667, 0.3333, 0.2132], ["Ga", 0.3333, 0.6667, 0.2132], ["Ga", 0.3333, 0.1667, 0.2132], ["Ga", 0.5, 0.5, 0.2132], ["Ga", 0.6667, 0.8333, 0.2132], ["Ga", 0.5, 0.0, 0.2132], ["Ga", 0.6667, 0.3333, 0.2132], ["Ga", 0.8333, 0.6667, 0.2132], ["Ga", 0.8333, 0.1667, 0.2132], ["N", 0.1667, 0.6667, 0.2263], ["N", 0.3333, 1.0, 0.2263], ["N", 0.1667, 0.1667, 0.2263], ["N", 0.3333, 0.5, 0.2263], ["N", 0.5, 0.8333, 0.2263], ["N", 0.5, 0.3333, 0.2263], ["N", 0.6667, 0.6667, 0.2263], ["N", 0.8333, 1.0, 0.2263], ["N", 0.6667, 0.1667, 0.2263], ["N", 0.8333, 0.5, 0.2263], ["N", 0.0, 0.8333, 0.2263], ["N", 1.0, 0.3333, 0.2263], ["H", 0.3333, 1.0, 0.2473], ["H", 0.1667, 0.1667, 0.2473], ["H", 0.3333, 0.5, 0.2473], ["H", 0.5, 0.8333, 0.2473], ["H", 0.6667, 0.6667, 0.2473], ["H", 0.6667, 0.1667, 0.2473], ["H", 0.8333, 0.5, 0.2473], ["H", 0.0, 0.8333, 0.2473], ["H", 1.0, 0.3333, 0.2473], ["O", 0.5668, 0.2895, 0.9241], ["O", 0.5724, 0.2705, 0.7468], ["O", 0.2, 0.2794, 0.7288], ["O", 0.9422, 0.1619, 0.7955], ["B", 0.2706, 0.2122, 0.8964], ["O", 0.4904, 0.7116, 0.647], ["B", 0.9508, 0.3769, 0.6271], ["O", 0.8237, 0.763, 0.9221], ["O", 0.3221, 0.1812, 0.8372], ["O", 0.5949, 0.1468, 0.6531], ["O", 0.4295, 0.7538, 0.8308], ["O", 0.9812, 0.9398, 0.7727], ["B", 0.1522, 0.7992, 0.8284], ["B", 0.6028, 0.5376, 0.792], ["O", 0.7039, 0.9072, 0.782], ["Ge", 0.4843, 0.3539, 0.6275], ["O", 0.6702, 0.8361, 0.6137], ["B", 0.639, 0.4628, 0.854], ["O", 0.2931, 0.1723, 0.962], ["O", 0.1416, 0.8013, 0.6139], ["O", 0.8071, 0.6282, 0.9598], ["O", 0.4682, 0.5127, 0.9626], ["O", 0.1519, 0.7881, 0.9638], ["O", 0.1542, 0.5822, 0.7864], ["B", 0.3392, 0.4991, 0.9608], ["O", 0.0511, 0.6708, 0.8188], ["O", 0.8282, 0.9822, 0.914], ["B", 0.1732, 0.6358, 0.9041], ["O", 0.3134, 0.6474, 0.6125], ["O", 0.8648, 0.2575, 0.6135], ["B", 0.3914, 0.6284, 0.7316], ["Ge", 0.7537, 0.0136, 0.9428], ["O", 0.5433, 0.6214, 0.7915], ["O", 0.2006, 0.4089, 0.7685], ["Ge", 0.5928, 0.2311, 0.7132], ["B", 0.7441, 0.3345, 0.8813], ["O", 0.391, 0.5067, 0.7381], ["O", 0.4197, 0.9154, 0.6663], ["O", 0.2636, 0.523, 0.654], ["O", 0.8728, 0.86, 0.8795], ["O", 0.0103, 0.3006, 0.7119], ["O", 0.1073, 0.8735, 0.8436], ["O", 0.7216, 0.7108, 0.7458], ["O", 0.657, 0.3666, 0.8681], ["O", 0.3671, 0.3126, 0.8792], ["B", 0.5522, 0.0031, 0.6571], ["Ge", 0.9843, 0.6728, 0.6266], ["O", 0.9577, 0.6786, 0.6614], ["O", 0.5123, 0.4144, 0.8414], ["B", 0.0044, 0.8793, 0.7499], ["O", 0.6035, 0.2924, 0.6147], ["O", 0.4617, 0.0541, 0.9674], ["O", 0.203, 0.6757, 0.8762], ["O", 0.5475, 0.4175, 0.7771], ["B", 0.3973, 0.2993, 0.8524], ["O", 0.7412, 0.5995, 0.8522], ["B", 0.2621, 0.3958, 0.7452], ["O", 0.5128, 0.5008, 0.6112], ["O", 0.6406, 0.9573, 0.6503], ["O", 0.2335, 0.549, 0.9059], ["O", 0.7518, 0.5098, 0.7491], ["B", 0.8553, 0.699, 0.6731], ["Ge", 0.6804, 0.1007, 0.8455], ["O", 0.2875, 0.6129, 0.7148], ["O", 0.0342, 0.0762, 0.8428], ["Ge", 0.8668, 0.9373, 0.849], ["B", 0.6353, 0.4549, 0.6765], ["B", 0.088, 0.2324, 0.7113], ["B", 0.4085, 0.8661, 0.8335], ["B", 0.8043, 0.6506, 0.7488], ["O", 0.4997, 0.9901, 0.8461], ["O", 0.9113, 0.881, 0.9651], ["O", 0.8248, 0.4145, 0.9048], ["B", 0.3484, 0.6116, 0.8329], ["O", 0.51, 0.373, 0.6623], ["O", 0.9525, 0.43, 0.8121], ["O", 0.9994, 0.5349, 0.9611], ["O", 0.7071, 0.1653, 0.7107], ["O", 0.1747, 0.3002, 0.6119], ["B", 0.2207, 0.5049, 0.7884], ["O", 0.6408, 0.8686, 0.9622], ["O", 0.7117, 0.1844, 0.8138], ["O", 0.0132, 0.3942, 0.6517], ["O", 0.6563, 0.0819, 0.9257], ["O", 0.2418, 0.8001, 0.7086], ["O", 0.8646, 0.0623, 0.7392], ["B", 0.1371, 0.5023, 0.6623], ["B", 0.1795, 0.1819, 0.6151], ["B", 0.0905, 0.665, 0.9503], ["O", 0.7408, 0.9846, 0.8489], ["O", 0.2245, 0.3514, 0.9619], ["O", 0.7567, 0.2242, 0.8729], ["B", 0.5997, 0.8321, 0.6365], ["O", 0.9796, 0.5076, 0.6139], ["O", 0.7172, 0.5951, 0.6721], ["Ge", 0.6111, 0.7465, 0.7655], ["O", 0.2499, 0.2579, 0.9208], ["O", 0.2925, 0.5175, 0.8119], ["O", 0.8905, 0.8237, 0.6858], ["O", 0.7194, 0.3205, 0.9636], ["B", 0.3591, 0.6283, 0.6371], ["O", 0.3216, 0.5524, 0.8589], ["O", 0.3245, 0.2005, 0.6154], ["O", 0.6717, 0.3909, 0.6957], ["O", 0.1318, 0.5936, 0.6806], ["O", 0.1933, 0.0751, 0.8884], ["O", 0.7286, 0.5831, 0.8047], ["O", 0.1092, 0.6741, 0.9219], ["Ge", 0.7415, 0.4281, 0.9342], ["Ge", 0.578, 0.1581, 0.9437], ["Ge", 0.8795, 0.0188, 0.7731], ["O", 0.8448, 0.2968, 0.7601], ["B", 0.8416, 0.8721, 0.9057], ["O", 0.0772, 0.0487, 0.612], ["B", 0.2616, 0.5884, 0.8785], ["O", 0.8222, 0.8071, 0.8244], ["O", 0.4228, 0.1044, 0.7062], ["O", 0.1876, 0.9777, 0.6742], ["B", 0.2578, 0.254, 0.9482], ["Ge", 0.8665, 0.27, 0.7947], ["O", 0.5179, 0.0434, 0.6106], ["O", 0.4888, 0.7517, 0.7433], ["Ge", 0.8547, 0.2111, 0.7304], ["O", 0.835, 0.6563, 0.6118], ["B", 0.5758, 0.159, 0.6259], ["B", 0.2233, 0.6725, 0.701], ["Ge", 0.1701, 0.0469, 0.8526], ["B", 0.6252, 0.4003, 0.7574], ["Ge", 0.3177, 0.951, 0.6885], ["B", 0.054, 0.5639, 0.8052], ["O", 0.0889, 0.9608, 0.7293], ["O", 0.8721, 0.1508, 0.9634], ["O", 0.0535, 0.1275, 0.6925], ["O", 0.3027, 0.5971, 0.9648], ["B", 0.7676, 0.6682, 0.8275], ["O", 0.2898, 0.8545, 0.8226], ["B", 0.8511, 0.765, 0.9491], ["Ge", 0.0534, 0.9694, 0.6947], ["O", 0.9457, 0.7364, 0.7487]]}, "definitions": "The barrier for holes is the channel's valence edge less the insulator's, and that for electrons is the insulator's conduction edge less the channel's. By our own rule, the glass's valence edge passes over one filled level for every 20 anions, which in oxides usually puts it 0.2 to 0.7 eV under the highest, and with nitrogen can put it further. Its conduction edge passes over up to as many empty levels that are spread over fewer than ten atoms.", "run_times": ["r²SCAN and HSE06 on the channel's crystal (4 atoms): 11 s on 16 vCPUs (Intel Xeon).", "melt, quench and vibrations of the glass with PET-MAD, 6 runs (122 atoms): 2,634 to 3,146 s each on 4 vCPUs (AMD EPYC).", "r²SCAN relaxation of the glass in the DFT code, 6 runs (122 atoms): 515 to 934 s each on 16 vCPUs (AMD EPYC, Intel Xeon).", "levels of the glass in the DFT code, once with HSE06 and twice with dielectric-dependent PBE0, 6 runs (122 atoms): 294 to 739 s each on 16 vCPUs (AMD EPYC, Intel Xeon).", "melt and quench of the insulator on the channel with PET-MAD, 10 runs (307 atoms): 1,270 to 3,228 s each on 16 vCPUs (AMD EPYC).", "r²SCAN relaxation of the stack in the DFT code, 10 runs (397 atoms): 506 to 1,417 s each on 16 vCPUs (Intel Xeon)."]}